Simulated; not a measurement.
{"formula": "Ba6Sr12Ca", "space_group": "R-3", "property": "relaxed structure and formation energy", "method": {"name": "r²SCAN", "program": "dft", "known_error": "On alloys and other crystals with few anions or none in our tests, it missed measured formation enthalpies by 0.05 eV per atom and volumes by 1.5% on average. Its competing phases and elements may have used any of our builds. Put on one zero, their energies agreed within 0.13 meV per atom in nine of ten, but about one magnetic run in fifty ended in another state."}, "notes": ["A learned potential took the relaxation's first steps, and DFT finished it. No distortion of lower symmetry was looked for, except any that an order of spins or orbitals brings, so the crystal may be unstable against one.", "The hull is built from a list of measured and predicted phases of these elements, in the same method. Most of those were relaxed by a learned potential and then loosely by DFT, which in a few left the potential's cell as it was.", "The states at the Fermi level are averaged over about 0.1 eV.", "A label such as Sr1 counts that element's sites, in the structure's order.", "The formation energy is relative to bcc Ba, fcc Sr (ferromagnetic in r²SCAN, unlike the real metal; the moments lower that metal by about 8 meV per Sr atom) and fcc Ca.", "Our list of phases has no other structure of this formula, so none was compared."], "caution": "Some of these results are doubtful; see the notes after them.", "structure": {"cell": {"a": 14.994, "c": 17.904}, "sites": [["Ba", "18f", 0.0308, 0.4376, 0.7071], ["Sr", "18f", 0.0371, 0.1815, 0.8106], ["Sr", "18f", 0.0625, 0.8604, 0.4089], ["Ca", "3a", 0, 0, 0]], "relaxed_in": "r²SCAN", "before_relaxation": {"source": "a calculated one from the Alexandria database", "space_group": "R-3", "cell": {"a": 14.629, "c": 18.093}, "sites": [["Ba", "18f", 0.0315, 0.4391, 0.7061], ["Sr", "18f", 0.0361, 0.1834, 0.8117], ["Sr", "18f", 0.0633, 0.8522, 0.4119], ["Ca", "3a", 0, 0, 0]]}}, "values": {"formation_energy_eV_per_atom": 0.042, "energy_above_hull_meV_per_atom": 55, "cohesive_energy_eV_per_atom": 1.84, "band_gap_eV": 0.0, "states_at_fermi_level_per_eV_per_atom": 0.92, "unenhanced_sommerfeld_coefficient_mJ_per_K2_per_mol_of_atoms": 2.16, "density_g_per_cm3": 2.74, "volume_Å3_per_atom": 61.15, "magnetic_order": "antiferromagnetic", "kind_of_order_is_decided_in_this_method": true, "net_moment_μB_per_formula_unit": 0.0, "dimensions_of_bonding": 3, "is_polar": false, "nearest_neighbours_Å": {"Sr–Sr": 4.14, "Ba–Ca": 4.16}, "neighbours": {"Ba": "1 Ca at 4.16 Å, 9 Sr at 4.21 to 4.54 Å and 2 Ba at 4.35 Å [distorted icosahedron]", "Sr1": "4 Sr (1 at 4.14, 2 at 4.31 and 1 at 4.34 Å), 1 Ca at 4.21 Å and 5 Ba at 4.31 to 4.54 Å", "Sr2": "6 Sr at 4.14 to 4.66 Å and 4 Ba at 4.21 to 4.47 Å", "Ca": "6 Ba at 4.16 Å and 6 Sr at 4.21 Å [icosahedron]"}, "lowest_mixture_of_other_formulas": [{"formula": "BaSr", "space_group": "C2/m", "share_of_atoms": 0.605, "formation_energy_eV_per_atom": -0.016, "structure_is_by_analogy": true}, {"formula": "BaSr17", "space_group": "C2/m", "share_of_atoms": 0.237, "formation_energy_eV_per_atom": -0.006, "structure_is_by_analogy": true}, {"formula": "Sr2Ca", "space_group": "P-3m1", "share_of_atoms": 0.158, "formation_energy_eV_per_atom": -0.01, "structure_is_from": "our own calculations"}], "energy_above_that_mixture_meV_per_atom": 55}, "notes_on_the_results": {"notes": ["Only some starts reach its moments, and DFT often gives such a metal moments that the real one lacks, so this one's may not be real.", "Against the structure on which the magnetic orders were first compared, the lowest one's relaxation shifts atoms by up to 0.06 Å."]}, "run_times": {"relaxation_and_ground_state": ["The learned potential PET-MAD, first guess at the structure, which DFT may not use (19 atoms): 11 s on 4 vCPUs (AMD EPYC).", "r²SCAN single point, 9 runs: from 12 s (19 atoms, 32 k-points, light settings) to 4.4 min (19 atoms, 32 k-points, spin-polarised, light settings) on 16 vCPUs, summing to 11 min.", "r²SCAN relaxation, 7 runs: from 20 s (19 atoms, 81 k-points, 2 steps) to 2.4 min (38 atoms, 50 k-points, spin-polarised, 2 steps) on 16 vCPUs (AMD EPYC), summing to 9.7 min.", "r²SCAN single point with band energies (38 atoms, 50 k-points, bands at 38 k-points, spin-polarised): 7.2 min on 16 vCPUs (Intel Xeon).", "Together these used 7.4 vCPU-hours."]}}